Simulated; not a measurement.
{"formula": "RaMn2Sb2", "space_group": "I4/mmm", "property": "refractive index and optical absorption", "method": {"name": "r²SCAN+rVV10 by independent particles, moved to HSE06's gap, without excitons, local fields, phonons or spin–orbit coupling", "program": "dft", "known_error": "We have no test on magnets, and in our tests on 54 other crystals with direct gaps over 1.2 eV, it missed the refractive index measured below the gap by 3% on average."}, "notes": ["In a magnet one shift for all transitions is crude, and those within an ion's own shell, which colour many such crystals, are missing. If p, d or f levels of Sb form a band edge, spin–orbit coupling mixes them, which can shrink the spread between polarisations.", "Spin–orbit coupling, which is left out, narrows the band gap by an estimated 0.09 eV, and may move the onsets by as much.", "The onsets share the error of HSE06's gap. We have no test on such magnets, and in our tests on 44 magnetic insulators of 3d metals HSE06 missed the measured gap by 0.7 eV on average.", "Coordinates of k are in the reciprocal axes of the conventional cell.", "The remaining notes are on the crystal's structure and ground state.", "Nearly all the compounds of Ra from which the hull is built are copies of like elements' compounds, so a missing competing phase is likelier than usual.", "Without a U, the gap in r²SCAN+rVV10 of a compound with moments on an open d shell can be several times too narrow.", "r²SCAN+rVV10 can choose the wrong magnetic order, or give one to a crystal that really has none."], "caution": "Some of these results are doubtful; see the notes after them.", "values": {"refractive_index_at_long_wavelengths": 3.41, "electronic_permittivity": 11.7, "refractive_index_at_589_nm": 4.05, "refractive_index_at_589_nm_by_polarisation": {"across c": 3.79, "along c": 4.52}, "birefringence_at_long_wavelengths": 0.075, "birefringence_at_589_nm": 0.735, "abbe_number": null, "onset_of_direct_absorption_at_1_per_μm_eV": 1.25, "onset_above_band_gap_eV": 0.34, "onset_of_direct_absorption_at_10_per_μm_eV": 1.71, "direct_absorption_at_589_nm_per_μm": 16, "efficiency_of_an_ideal_solar_cell_0.5_μm_thick_by_direct_absorption_percent": 21.1}, "structure": {"cell": {"a": 4.445, "c": 14.51}, "sites": [["Ra", "2a", 0, 0, 0], ["Mn", "4d", 0, 0.5, 0.25], ["Sb", "4e", 0, 0, 0.361]], "relaxed_in": "r²SCAN+rVV10", "starting_structure": "a guess, made by putting other elements into another crystal's structure, with its cell estimated from like compounds, by learned potentials and a fit to DFT's volumes"}, "ground_state": {"method": "r²SCAN+rVV10", "program": "dft", "energy_above_hull_meV_per_atom": 0, "magnetic_order": "antiferromagnetic"}, "notes_on_the_results": {"notes": ["Every transition is moved up by 0.43 eV, which makes the least direct gap 1.25 eV, as in HSE06. The band gap in HSE06 is 0.91 eV, and without phonons nothing is absorbed between the two.", "The transition across r²SCAN+rVV10's least direct gap, at a point near k = (0, 0, 0.65), is allowed: its Kane energy 2|p|²/m is 1.46 eV, as a mean over polarisations (2.2 across c and 0.00 along c). That is summed over the 2 transitions within about 0.03 eV of the lowest.", "Some polarisation reaches 1 per μm at 1.25 eV, and at 1.35 eV all of them do, a spread of 0.10 eV. By axis, it is first reached at 1.25 eV across c and 1.35 eV along c.", "Up to 8 eV, the mean ε₂, smoothed by 0.1 eV, has peaks of 14 at 2.7 eV, 10 at 4.6 eV and 10 at 5.8 eV.", "Light of 589 nm lies above the direct gap, so the index there is the real part of a complex one, which we haven't tested and which can change fast with the wavelength. The mean index rises by 0.3513 from 656 to 486 nm, for an Abbe number of 8.7, which doesn't count, since the crystal absorbs at or near those wavelengths.", "Sunlight (AM1.5G) offers 52.1 mA/cm² above the band gap of 0.91 eV, of which a film 500 nm thick on a mirror, with no reflection at its front, absorbs 37.3 by direct transitions. With only the radiative loss of a perfect absorber with that gap, a film's efficiency would be 21.1%. With so indirect a gap a real film also absorbs with a phonon's help, as silicon does, and could be far more efficient."]}, "run_times": {"this_property": ["HSE06 single point with band energies (5 atoms, 75 k-points, bands at 6 k-points, spin-polarised): 54 s on 16 vCPUs (Intel Xeon).", "HSE06 single point (5 atoms, 75 k-points, spin-polarised): 17 s on 16 vCPUs (AMD EPYC).", "r²SCAN+rVV10 single point with independent-particle optics, 2 runs (5 atoms, 288 k-points, spin-polarised): 57 s (1 k-point for the optics, 24 empty bands) and 9.7 min (42 empty bands, k·p interpolation between the k-points) on 4 vCPUs (Intel Xeon).", "Together these used 61 vCPU-minutes."]}}